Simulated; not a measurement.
{"formula": "YSn", "space_group": "Cmcm", "property": "plasma frequency and Fermi velocity", "method": {"name": "r²SCAN", "program": "The DFT code and BoltzTraP2 26.3.1", "known_error": "In our tests on 28 metals, its plasma frequencies missed the measured ones by 13% in the median and were mostly too high, most of all in the magnets Fe and FeSn, at 1.7 and 2.6 times the measured."}, "notes": ["BoltzTraP2 interpolated the bands from 430 irreducible k-points. The sums over the Fermi surface are at 300 K, without spin–orbit coupling. The plasma frequency is Drude's, unscreened. All electrons are taken to have one mean free path λ, which isn't calculated. Correlations that make electrons heavier are left out.", "These are the figures of the magnetic order that is given, and can change much with that order."], "caution": "The crystal's structure or ground state is in some doubt; see the notes after the results.", "values": {"plasma_frequency_eV": 3.26, "rms_fermi_velocity_1e5_m_per_s": 4.88, "resistivity_times_mean_free_path_1e-16_ohm_m2": 23.8, "lowest_plasma_frequency_eV": 2.47, "highest_plasma_frequency_eV": 4.12, "resistivity_times_mean_free_path_along_best_axis_1e-16_ohm_m2": 16.6, "resistivity_times_mean_free_path_along_worst_axis_1e-16_ohm_m2": 36.1, "spin_polarisation_of_current_percent": -1}, "structure": {"cell": {"a": 4.557, "b": 13.9, "c": 6.985}, "sites": [["Y", "4c", 0, 0.0432, 0.25], ["Y", "4c", 0, 0.7783, 0.25], ["Sn", "8f", 0, 0.3927, 0.0375]], "relaxed_in": "r²SCAN", "starting_structure": "a calculated one from the Alexandria database"}, "ground_state": {"method": "r²SCAN", "program": "dft", "energy_above_hull_meV_per_atom": 33, "magnetic_order": "ferromagnetic", "kind_of_order_is_decided_in_this_method": false}, "notes_on_the_results": {"notes": ["The plasma frequency is 4.12 eV along c, 2.97 along b and 2.47 along a, with a root mean square of 3.26.", "The resistivity times λ is 16.6 × 10⁻¹⁶ Ω m² along c, 26.0 along b and 36.1 along a, with a harmonic mean of 23.8.", "The mean plasma frequency is 2.29 eV for the majority spin and 2.32 eV for the minority spin, which add in squares. In these sums the two spins have 0.21 and 0.26 states per eV and atom, with root-mean-square velocities of 5.14 and 4.66 × 10⁵ m/s. With one relaxation time, the current's spin polarisation is 1%, in favour of the minority spin.", "The remaining notes are on the crystal's structure and ground state.", "The crystal lies 33 meV per atom above another structure of this formula, one built by analogy in space group Cmcm too but with its atoms arranged differently.", "DFT often gives a metal weak moments that the real one lacks, so this one's may not be real."]}, "run_times": {"this_property": ["r²SCAN single point with band energies, 5 runs (8 atoms, 432 k-points, spin-polarised): from 17 s (bands at 320 k-points) to 28 s (bands at 168 k-points) on 16 vCPUs, summing to 1.7 min.", "BoltzTraP2, band interpolation and Boltzmann transport, 3 runs (8 atoms, 8 bands): from 6 s (70 irreducible k-points) to 8 s (430 irreducible k-points) on 4 vCPUs (AMD EPYC), summing to 20 s.", "Together these used 29 vCPU-minutes."]}}